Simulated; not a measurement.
{"formula": "TiRh", "space_group": "Pm-3m", "property": "relaxed structure and formation energy", "method": {"name": "r²SCAN", "program": "dft", "known_error": "On alloys and other crystals with few anions or none in our tests, it missed measured formation enthalpies by 0.05 eV per atom and volumes by 1.5% on average."}, "notes": ["A learned potential took the relaxation's first steps, and DFT finished it. No distortion of lower symmetry was looked for, except any that an order of spins or orbitals brings, so the crystal may be unstable against one.", "The hull is built from a list of measured and predicted phases of these elements, in the same method. Most of those were relaxed by a learned potential and then loosely by DFT, which in a few left the potential's cell as it was.", "In our tests the cohesive energies of 22 transition metals missed by 0.4 eV per atom on average, and a compound carries its elements' errors in proportion.", "The states at the Fermi level are averaged over about 0.1 eV.", "The formation energy is relative to ω-Ti (lower in r²SCAN than its usual form) and fcc Rh.", "A real form can lie above another if it is made at high pressure or temperature. DFT can also misrank two forms, as r²SCAN puts rutile above anatase, and hcp Co above bcc."], "caution": "Some of these results are doubtful; see the notes after them.", "structure": {"cell": {"a": 3.09}, "sites": [["Ti", "1a", 0, 0, 0], ["Rh", "1b", 0.5, 0.5, 0.5]], "relaxed_in": "r²SCAN", "before_relaxation": {"source": "a calculated one from the Materials Project", "space_group": "Pm-3m", "cell": {"a": 3.115}, "sites": [["Ti", "1a", 0, 0, 0], ["Rh", "1b", 0.5, 0.5, 0.5]]}}, "values": {"formation_energy_eV_per_atom": -0.768, "energy_above_hull_meV_per_atom": 46, "cohesive_energy_eV_per_atom": 5.83, "band_gap_eV": 0.0, "states_at_fermi_level_per_eV_per_atom": 1.38, "unenhanced_sommerfeld_coefficient_mJ_per_K2_per_mol_of_atoms": 3.24, "density_g_per_cm3": 8.48, "volume_Å3_per_atom": 14.76, "magnetic_order": "none", "list_of_orders": [{"order": "parallel spins", "energy_meV_per_magnetic_atom": -0.3}, {"order": "no moments", "energy_meV_per_magnetic_atom": 0}], "dimensions_of_bonding": 3, "is_polar": false, "nearest_neighbours_Å": {"Ti–Rh": 2.68}, "neighbours": {"Ti": "8 Rh at 2.68 Å and 6 Ti at 3.09 Å", "Rh": "8 Ti at 2.68 Å and 6 Rh at 3.09 Å"}, "lowest_mixture_of_other_formulas": [{"formula": "Ti5Rh3", "space_group": "P4/mmm", "share_of_atoms": 0.5, "formation_energy_eV_per_atom": -0.692, "structure_is_from": "Alexandria"}, {"formula": "Ti3Rh5", "space_group": "Pbam", "share_of_atoms": 0.5, "formation_energy_eV_per_atom": -0.838, "structure_is_from": "the Materials Project"}], "energy_above_that_mixture_meV_per_atom": -3}, "measured": ["Measured on TiRh (phase not stated): Sommerfeld coefficient 2.46 mJ/(K²·mol of atoms) (low-temperature specific heat).", "Measured on TiRh (phase not stated): band gap 0 eV (a metal, no gap).", "Measured on TiRh (phase not stated): density 8.31 g/cm³.", "Measured on TiRh (phase not stated): formation enthalpy -143 kJ/mol (calorimetry at 1400 K, high-temperature mixing calorimetry).", "Measured on TiRh (phase not stated): formation enthalpy -143 kJ/mol, or -0.741 eV/atom (calorimetry at 1400 K, high-temperature mixing calorimetry).", "Measured on TiRh (P4/mmm): volume 14.60 Å³/atom (diffraction)."], "notes_on_the_results": {"notes": ["In a separate calculation of its elastic constants at 0 K, a strain lowered the structure's energy, so it came out mechanically unstable. These values are for it undistorted.", "The crystal lies 46 meV per atom above another structure of this formula, one built by analogy with a form of ZrRh, in space group Cmcm. That structure has a formation energy of −0.814 eV per atom and 15.1 Å³ per atom, and is listed with 8 atoms in its primitive cell. On its own mesh of k-points, that structure's gap is zero in r²SCAN.", "The relaxed crystal is itself among the listed phases, one from the Materials Project, and the Materials Project or the COD lists a sample in its space group.", "This is the lowest state found from six collinear starts. The list's distances and energies, per Ti or Rh atom, are from rougher runs with fewer k-points, on the structure relaxed from parallel spins. With the two compared states relaxed and with the full k-points, none of them keeps its moments."]}, "run_times": {"relaxation_and_ground_state": ["The learned potential PET-MAD, first guess at the structure, which DFT may not use (2 atoms): 12 s on 4 vCPUs (AMD EPYC).", "r²SCAN single point, 12 runs: from 2 s (2 atoms, 2,048 k-points, light settings) to 38 s (4 atoms, 1,024 k-points, spin-polarised, light settings) on 4 vCPUs (AMD EPYC), summing to 2.3 min.", "r²SCAN relaxation, 6 runs (2 atoms, 4 steps): from 10 s (3,456 k-points) to 52 s (6,750 k-points, spin-polarised) on 4 vCPUs, summing to 3.1 min.", "r²SCAN single point with band energies (2 atoms, 1,458 k-points, bands at 231 k-points): 3 s on 4 vCPUs (Intel Xeon).", "Together these used 23 vCPU-minutes."]}}